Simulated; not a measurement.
{"formula": "C10H8CuN10", "space_group": "P2_1/c", "property": "magnetic ground state among collinear orders", "method": {"name": "r²SCAN+rVV10", "program": "dft", "known_error": "On insulators without a U in our tests, it told rightly whether a magnet has a net moment or is an antiferromagnet in 124 of 135, missed measured ordered moments by 0.4 μB on average, and gave an order to 9 of 22 that really have none. Its competing phases and elements may have used any of our builds. Put on one zero, their energies agreed within 0.13 meV per atom in nine of ten, but about one magnetic run in fifty ended in another state."}, "notes": ["The moments are spins alone, and a site's is that within a sphere whose radius is about 0.4 of its atom's shortest bond.", "A label such as N3 counts that element's sites, in the structure's order.", "Without a U, the gap in r²SCAN+rVV10 of a compound with moments on an open d shell can be several times too narrow."], "caution": "Some of these results are doubtful; see the notes after them.", "values": {"magnetic_order": "ferromagnetic", "kind_of_order_is_decided_in_this_method": false, "net_moment_μB_per_formula_unit": 1.0, "magnetisation_T": 0.037, "site_moments_μB": {"Cu": 0.68, "N3": 0.06}, "list_of_orders": [{"order": "spins opposed in half of the Cu–Cu pairs at 5.84 Å and all at 10.06 Å", "energy_meV_per_magnetic_atom": -0.1}, {"order": "spins opposed in half of the Cu–Cu pairs at 5.84 Å and none at 10.06 Å", "energy_meV_per_magnetic_atom": -0.1}, {"order": "spins opposed in none of the Cu–Cu pairs at 5.84 Å and all at 10.06 Å", "energy_meV_per_magnetic_atom": 0.0}, {"order": "parallel spins", "energy_meV_per_magnetic_atom": 0}, {"order": "spins opposed in all of the Cu–Cu pairs at 5.84 Å and all at 10.06 Å", "energy_meV_per_magnetic_atom": 0.0}]}, "structure": {"cell": {"a": 10.064, "b": 7.554, "c": 8.908, "beta": 110.32}, "sites": [["Cu", "2a", 0, 0, 0], ["C", "4e", 0.0429, 0.1088, 0.6922], ["C", "4e", 0.2049, 0.1483, 0.5696], ["C", "4e", 0.268, 0.6439, 0.4615], ["C", "4e", 0.2987, 0.5464, 0.7005], ["C", "4e", 0.4081, 0.6656, 0.55], ["N", "4e", -0.0084, 0.0475, 0.7797], ["N", "4e", 0.0851, 0.1841, 0.5874], ["N", "4e", 0.2007, 0.5701, 0.5572], ["N", "4e", 0.3103, 0.1301, 0.5436], ["N", "4e", 0.4249, 0.6026, 0.6998], ["H", "4e", 0.2112, 0.6781, 0.3385], ["H", "4e", 0.2818, 0.0092, 0.3041], ["H", "4e", 0.4819, 0.1022, 0.7039], ["H", "4e", 0.4956, 0.7811, 0.021]], "relaxed_in": "r²SCAN+rVV10", "starting_structure": "a measured one from the Crystallography Open Database"}, "ground_state": {"method": "r²SCAN+rVV10", "program": "dft", "energy_above_hull_meV_per_atom": 262}, "notes_on_the_results": {"notes": ["By their coarse meshes of k-points, the list's energies can be several meV off.", "The lowest orders that were compared lie within 1 meV per magnetic atom of each other, so in this method the crystal would order only below about 10 K, if at all, unless other pairs of spins couple more strongly.", "Its cell's a ends 9% longer than in the measured structure from which it began, which is beyond the usual error.", "The magnetic order is undecided, since the lowest states are too close to rank with confidence. One of them has opposed spins and no net moment, and the values are for another.", "This is the lowest state found from 11 collinear starts. The list's distances and energies, per Cu, are from rougher runs with fewer k-points, on the structure relaxed from parallel spins. The differences below zero are too small for those runs to tell, and the lowest had no final run. In the rougher runs, an opposed order at −0.1 meV per Cu has a gap in r²SCAN+rVV10 that is 0.06 eV wider than parallel spins'. The list leaves out further states, from 0.0 up."]}}